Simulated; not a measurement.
{"material": "amorphous Al₅₉Sc₂₇Ti₉Si₅ oxide", "family": "silicate, aluminate and oxynitride glasses", "design": {"Al": 59, "Mg": 0, "Sr": 0, "La": 0, "Y": 0, "Sc": 27, "Ta": 0, "Ti": 9, "nitrogen": 0}, "nominal_atomic_percent": {"Al": 22.96, "Sc": 10.51, "Ti": 3.5, "Si": 1.95, "O": 61.09}, "method": "A learned potential (a NEP fitted to r²SCAN) cooled 16 melts of about 400 atoms from 3268 K at 7 K/ps in LAMMPS. Anions were kept from pairing in the melts, and any percentage of N in the name is of the anions. The densities and neighbours are the potential's, at 300 K, over the 16 that stayed amorphous. The mean coordination counts the anions around a cation, which lie within 2.4 Å of Al, 2.75 Å of Sc, 2.1 Å of Si and 2.55 Å of Ti. The neighbours are counted in the same way. The rest are means over small cells, which the potential quenched faster. r²SCAN in the DFT code relaxed the atoms without spin, in a cell whose volume the potential had set, and HSE06 was run on the result. A gap lies between a cell's highest filled and lowest empty levels at Γ, so tail and defect states count. The formation energy is from the elements' crystals and O₂ and N₂ molecules, with no correction. The quench is many orders of magnitude faster than any real melt's, and the glass has no hydrogen or pores, so a deposited film may be denser or lighter. This composition may crystallise or unmix when it is really melted.", "check_against_measurements": {"summary": "This method's density was compared with 56 measurements on bulk silicate, aluminate and oxynitride glasses, of which 23 were new after the potential's last refit. It was 4% low on average and 11% low at worst, in the only glass with Ta, and a change between two glasses was off by 3.7% (root mean square). Only one glass had Ti, and every one with nitrogen also had Mg, Sr, Sc, Y or La. The number density is the same quantity over the known mean mass, so it has the same errors. No deposited film was compared, and nor was any gap, formation energy or coordination number.", "properties": {"density": {"bar": "met", "least_change_taken_as_resolved": "8%"}, "number density": {"bar": "met", "least_change_taken_as_resolved": "8%"}}}, "density_g_per_cm3": {"mean": 3.223, "standard_error": 0.01}, "atoms_per_nm3": {"mean": 84.704, "standard_error": 0.266}, "mean_coordination": {"mean": 4.919, "standard_error": 0.016}, "formation_energy_ev_per_atom": {"mean": -3.265, "standard_error": 0.005}, "r2scan_gap_ev": {"mean": 3.36, "standard_error": 0.112}, "hse06_gap_ev": {"mean": 4.67, "standard_error": 0.114}, "each_glass_density_g_per_cm3": [3.204, 3.216, 3.267, 3.258, 3.248, 3.214, 3.212, 3.258, 3.162, 3.227, 3.238, 3.189, 3.3, 3.13, 3.215, 3.225], "neighbours": {"Al": {"O": {"number": 4.486, "distance_angstrom": 1.826}}, "Sc": {"O": {"number": 5.89, "distance_angstrom": 2.169}}, "Si": {"O": {"number": 4.008, "distance_angstrom": 1.636}}, "Ti": {"O": {"number": 5.357, "distance_angstrom": 1.962}}}, "small_cells": {"asked": 6, "relaxed": 6, "with_hse06": 6, "whose_relaxation_ended_early": 0, "with_crystalline_order": 0}, "run_times": ["a learned potential's quench at 7 K/ps in LAMMPS, 4 melts to a run, 4 runs (401 atoms): 2,865 to 3,291 s each on 4 vCPUs (Intel Xeon).", "a learned potential's quench of 6 small cells in LAMMPS (80 atoms): 215 s on 4 vCPUs (Intel Xeon).", "r²SCAN relaxation, 6 runs (80 to 82 atoms): 29 to 76 s each on 16 vCPUs (AMD EPYC, Intel Xeon).", "r²SCAN single point, 6 runs (80 to 82 atoms): 7 to 15 s each on 16 vCPUs (AMD EPYC, Intel Xeon).", "HSE06 single point, 6 runs (80 to 82 atoms): 12 to 26 s each on 16 vCPUs (AMD EPYC)."]}